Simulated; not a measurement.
{"formula": "CsRbNaBi", "space_group": "P-3m1", "property": "effective masses", "method": {"name": "r²SCAN+rVV10 without spin–orbit coupling or phonons, as the bare bands' conductivity masses, averaged over each edge's carriers at 300 K", "program": "The DFT code and BoltzTraP2 26.3.1", "known_error": "In our tests on two lead chalcogenides, of whose gaps spin–orbit coupling takes much, masses without it were about four times the measured ones or more."}, "notes": ["A carrier's mass is the harmonic mean over directions.", "The distance to the next band is the least at one k-point, among the states within 0.1 eV of the edge.", "Spin–orbit coupling splits a degenerate valence top, and can make the holes' density-of-states mass lighter.", "The remaining notes are on the crystal's structure and ground state.", "Without spin–orbit coupling, the gap in r²SCAN+rVV10 of a compound of Pb, Bi or Po can be far wider than the real one, as it is in PbTe and Bi₂Te₃.", "With spin–orbit coupling a gap in r²SCAN+rVV10 is usually too narrow, so it needn't be nearer the real one than the gap without."], "caution": "Some of these results are doubtful; see the notes after them.", "structure": {"cell": {"a": 5.822, "c": 12.124}, "sites": [["Cs", "2d", "1/3", "2/3", 0.0882], ["Rb", "2d", "1/3", "2/3", 0.4167], ["Na", "2c", 0, 0, 0.2646], ["Bi", "2d", "1/3", "2/3", 0.7404]], "relaxed_in": "r²SCAN+rVV10", "starting_structure": "a calculated one from the Open Quantum Materials Database"}, "values": {"electron_mass_mₑ": 0.14, "electron_masses_by_direction_mₑ": {"in the ab plane": 0.12, "along c": 0.18}, "electron_density_of_states_mass_mₑ": 0.13, "effective_density_of_conduction_states_at_300_K_per_cm3": 1.2e+18, "conduction_bottom_at": "Γ", "distance_to_the_next_conduction_band_eV": 1.55, "hole_mass_mₑ": 2.4, "hole_masses_by_direction_mₑ": {"in the ab plane": 2.3, "along c": 2.6}, "hole_density_of_states_mass_mₑ": 4.1, "effective_density_of_valence_states_at_300_K_per_cm3": 2.1e+20, "valence_top_at": "Γ", "distance_to_the_next_valence_band_eV": 0.0}, "ground_state": {"method": "r²SCAN+rVV10", "program": "dft", "energy_above_hull_meV_per_atom": 3, "magnetic_order": "none"}, "notes_on_the_results": {"notes": ["Spin–orbit coupling, which is left out, takes much of HSE06's gap, so the real masses may be far from these, and even several times lighter.", "Two bands meet at the valence top, to within 5 meV.", "With spin–orbit coupling HSE06 leaves little or no gap, so the real crystal may be a semimetal without these band edges."]}, "run_times": {"this_property": ["r²SCAN+rVV10 single point with band energies, 2 runs (8 atoms, 81 k-points): 9 s (bands at 36 k-points) and 14 s (bands at 28 k-points) on 4 vCPUs.", "r²SCAN+rVV10 single point with band energies, 4 runs (8 atoms, 81 k-points): from 7 s (bands at 73 k-points) to 17 s (bands at 320 k-points) on 16 vCPUs, summing to 48 s.", "BoltzTraP2, band interpolation and Boltzmann transport (8 atoms, 6 bands, 261 irreducible k-points): 14 s on 4 vCPUs (AMD EPYC).", "Together these used 15 vCPU-minutes."]}}